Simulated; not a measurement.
{"formula": "C", "space_group": "Fd-3m", "property": "a dopant's or impurity's charge states, levels and formation energy", "of": {"defect": "interstitial Ni"}, "series": ["Guests between the atoms in C (Fd-3m)", "Ni between the atoms in different crystals"], "results": {"r²SCAN": {"method": {"name": "r²SCAN supercell at one k-point, searched from several starting structures in PBEsol, corrected for its size, and set against HSE06's band edges, with the energies of the states that are stable or nearly so from a larger supercell of 280 atoms", "program": "VASP 6.6.1 for the supercells and the alignment of the band edges, and our DFT code for the host's permittivities, gap in HSE06 and competing phases, with our own scripts for the search, the relaxations and the size correction", "known_error": "As it's run here, against 10 measured levels of interstitials (all in Si or Ge), this method was 0.08 eV off on average, or 7% of the gap (18% at worst), where guessing mid-gap is 27% off. Any that it didn't find in the gap (2) count as at its edge. That passed our mark. The tests of the method as it's run here weren't blind: the calculation, and our rules for which values count, were refined after results on those cases had been seen, though nothing was fitted to them. Formation energies were checked only for 8 interstitial 3d metals in Si, and were 0.43 eV (16%) from measured ones on average, and mostly too low.", "formation_energies": "They are VASP's, all lowered by 0.14 eV, which is our DFT code's difference from it on single points at a charge of 0, each with its own elements. That is because VASP's PAW files here are lighter."}, "values": {"host_band_gap_in_HSE06_eV": 5.3, "stable_charges": [1, 0], "further_charges_may_be_stable": true, "transition_levels": [{"charges": "+1/0", "above_valence_band_eV": 0.76, "below_conduction_band_eV": 4.54}], "formation_energy_with_fermi_level_at_valence_band_top_eV": {"+2": 13.73, "+1": 13.6, "0": 14.36}, "formation_energy_with_fermi_level_in_mid_gap_eV": null, "growth_for_these_energies": {"favours_the_defect": "most", "chemical_potentials_from_elements_at_0_K_eV": {"Ni": 0.0}, "in_equilibrium_with": ["elemental Ni"]}, "unpaired_electrons": {"+1": 1, "0": 0}, "capture_of_a_carrier": {"charge_before": 1, "captures": "electron", "zero_phonon_line_eV": 4.54, "relaxation_energy_eV": 0.47, "mean_phonon_energy_meV": 50, "huang_rhys_factor": 9.6, "classical_barrier_to_nonradiative_capture_eV": 8.71, "emission_peak_if_radiative_eV": 4.07, "emission_width_at_300_K_eV": 0.42}}, "bader_charges": {"method": "Bader's partition of r²SCAN's density in our DFT code, on VASP's structures and spins, in units of e. They are usually much smaller than formal charges.", "by_the_cell's_charge": {"+1": {"guest": 0.68, "nearest_neighbours": [{"element": "C", "count": 8, "mean_charge": -0.12, "in_the_perfect_crystal": 0.0}]}, "0": {"guest": 0.61, "nearest_neighbours": [{"element": "C", "count": 7, "mean_charge": -0.14, "in_the_perfect_crystal": 0.0}]}}}, "second_code": {"method": "Our DFT code repeated the stable states in r²SCAN as single points on VASP's structures and spins, with its own PAW files and its own energies of the elements. It then searched each for a lower electronic state, with the spin free and the atoms held. The structures, the band edges, any change in a larger supercell and any hydrogen-like estimate are taken from the first calculation, so those aren't checked.", "levels_above_valence_band": {"(+1/0)": {"VASP_eV": 0.76, "dft_eV": 0.77, "difference_as_percent_of_the_gap": 0.2}}, "search_by_charge": {"+1": "It found no state more than 0.05 eV lower.", "0": "It found no state more than 0.05 eV lower."}}, "g0w0": {"method": "Our DFT code ran G₀W₀ from r²SCAN, without spin–orbit coupling, on the host's own cell, with a k-mesh of 6×6×6, and on the defect's closed shells, with the supercell's 128 sites and one k-point. A closed shell's quasiparticle gives the level with the atoms held, and our own code corrects that for the cell's size, taking its charge as a point. VASP's energy of the relaxation that follows is added where an electron leaves, and subtracted where one arrives. A level that takes several electrons at once is the mean of its steps. These levels weren't converged in the cell's size or checked against measurements, and a d or f level can depend strongly on the functional from which G₀W₀ starts.", "host's_gap_eV": 5.78, "levels": {"(+1/0)": {"r²SCAN's_level_as_percent_of_HSE06's_gap": 14, "G₀W₀'s_level_above_its_valence_band_eV": 0.79, "as_percent_of_its_gap": 14, "steps": [{"from_charge": 0, "to_charge": 1, "G₀W₀'s_level_with_the_atoms_held_eV": 0.61, "r²SCAN's_relaxation_energy_eV": 0.23, "further_fall_to_the_orientation_as_found_eV": 0.09, "note": "That relaxation is to the final state as relaxed again from its copy nearest the initial structure. The further fall is probably an artefact of this supercell and its k-point. It enters the level as a relaxation does, since the larger supercell's change counts from the orientation as found.", "change_in_a_larger_supercell_eV": -0.14}]}}}}, "HSE06": {"method": {"name": "HSE06 supercell at one k-point, with the atoms relaxed from where r²SCAN left them after a search in PBEsol, and also from where the other hybrid did, and corrected for its size, with r²SCAN's changes of energy in a larger supercell of 280 atoms", "program": "Our DFT code, after the semilocal runs in VASP 6.6.1, with our own scripts for the search, the relaxations and the size correction", "known_error": "As it's run here, against 9 measured levels of interstitials (all in Si or Ge), this method was 0.13 eV off on average, or 12% of the gap (28% at worst), where guessing mid-gap is 26% off. Any that it didn't find in the gap (2) count as at its edge. That missed our pass mark, since it lacked over a fifth of the levels. It gave no value for 1 more. The tests of the method as it's run here weren't blind: the calculation, and our rules for which values count, were refined after results on those cases had been seen, though nothing was fitted to them."}, "values": {"host_band_gap_eV": 5.3, "stable_charges": [1, 0], "further_charges_may_be_stable": true, "transition_levels": [{"charges": "+1/0", "above_valence_band_eV": 0.57, "below_conduction_band_eV": 4.73}], "capture_of_a_carrier": {"charge_before": 1, "captures": "electron", "zero_phonon_line_eV": 4.73, "relaxation_energy_eV": 0.55, "mean_phonon_energy_meV": 45, "huang_rhys_factor": 12.4, "classical_barrier_to_nonradiative_capture_eV": 7.88, "emission_peak_if_radiative_eV": 4.18, "emission_width_at_300_K_eV": 0.44}}}, "DD-RSH-CAM": {"method": {"name": "DD-RSH-CAM supercell at one k-point, with the atoms relaxed from where r²SCAN left them after a search in PBEsol, and also from where the other hybrid did, and corrected for its size, with r²SCAN's changes of energy in a larger supercell of 280 atoms", "program": "Our DFT code, after the semilocal runs in VASP 6.6.1, with our own scripts for the search, the relaxations and the size correction", "known_error": "As it's run here, against 9 measured levels of interstitials (all in Si or Ge), this method was 0.23 eV off on average, or 20% of the gap (54% at worst), and mostly too high, where guessing mid-gap is 26% off. Any that it didn't find in the gap (2) count as at its edge. That missed our pass mark, since it lacked over a fifth of the levels. It gave no value for 1 more. The tests of the method as it's run here weren't blind: the calculation, and our rules for which values count, were refined after results on those cases had been seen, though nothing was fitted to them."}, "values": {"host_band_gap_eV": 5.56, "stable_charges": [1, 0], "further_charges_may_be_stable": true, "transition_levels": [{"charges": "+1/0", "above_valence_band_eV": 1.21}]}}}, "explaining_quantities": {"about": "These are for the first supercell, and the charges that came out stable, except those whose energy is only an estimate. Each functional relaxes from the last one's structure, and stops once it's predicted to gain under 8 meV more (16 in r²SCAN, after its first step), so distances may be a few hundredths of an Å off its own minimum, or still the last one's. One k-point can split bonds that should be equal, by as much as 6% for a soft centre in a narrow gap, and so a splitting of that size doesn't show a real distortion. A guest's move off its site may be false too. Orbitals are Kohn–Sham ones at the supercell's one k-point, which misses the band edges, and count from that functional's own valence-band top with no correction for the cell's charge, so they aren't transition levels. The nearest atoms needn't all be bonded.", "host_band_edges_on_r²SCAN's_structure_with_the_mean_potentials_aligned": {"r²SCAN": {"valence_band_top_eV": 0.0, "conduction_band_bottom_eV": 4.33}, "HSE06": {"valence_band_top_eV": -0.6, "conduction_band_bottom_eV": 4.7}}, "host_static_permittivity_in_r²SCAN_principal_values": [5.8, 5.8, 5.8], "r²SCAN": {"moments_and_shares": "within VASP's atomic spheres", "by_charge": {"+1": {"nearest_atoms_Å": {"C": [1.65, 1.75, 1.75, 1.77, 1.81, 1.87, 1.94, 1.94, 2.06]}, "largest_move_of_a_host_atom_Å": 0.42, "the_cell's_moment_μB": 1, "moment_on_the_guest_μB": 0.3, "highest_filled_orbital": {"eV": 0.32, "percent_on_the_guest": 25}, "lowest_empty_orbital": {"eV": 0.91, "percent_on_the_guest": 39}}, "0": {"nearest_atoms_Å": {"C": [1.71, 1.71, 1.72, 1.76, 1.76, 1.77, 2.05]}, "largest_move_of_a_host_atom_Å": 0.32, "the_cell's_moment_μB": 0, "highest_filled_orbital": {"eV": 0.44, "percent_on_the_guest": 34}, "lowest_empty_orbital": {"eV": 4.07, "percent_on_the_guest": 4}}}}, "HSE06": {"moments_and_shares": "Hirshfeld's and Voronoi's, in our DFT code", "by_charge": {"+1": {"nearest_atoms_Å": {"C": [1.64, 1.72, 1.73, 1.79, 1.84, 1.87, 1.92, 1.96, 2.01]}, "largest_move_of_a_host_atom_Å": 0.4, "the_cell's_moment_μB": 1, "moment_on_the_guest_μB": 0.41, "highest_filled_orbital": {"eV": 0.14, "percent_on_the_guest": 12}, "lowest_empty_orbital": {"eV": 1.92, "percent_on_the_guest": 33}}, "0": {"nearest_atoms_Å": {"C": [1.72, 1.72, 1.72, 1.75, 1.75, 1.75, 2.13]}, "largest_move_of_a_host_atom_Å": 0.32, "the_cell's_moment_μB": 0, "highest_filled_orbital": {"eV": 0.3, "percent_on_the_guest": 14}, "lowest_empty_orbital": {"eV": 4.99, "percent_on_the_guest": 3}}}}, "DD-RSH-CAM": {"moments_and_shares": "Hirshfeld's and Voronoi's, in our DFT code", "by_charge": {"+1": {"nearest_atoms_Å": {"C": [1.71, 1.73, 1.73, 1.74, 1.89, 1.89, 1.9, 1.9, 1.92, 1.93]}, "largest_move_of_a_host_atom_Å": 0.2, "the_cell's_moment_μB": 1, "moment_on_the_guest_μB": 0.78, "highest_filled_orbital": {"eV": -0.25, "percent_on_the_guest": 18}, "lowest_empty_orbital": {"eV": 3.71, "percent_on_the_guest": 38}}, "0": {"nearest_atoms_Å": {"C": [1.73, 1.73, 1.73, 1.74, 1.74, 1.74]}, "largest_move_of_a_host_atom_Å": 0.33, "the_cell's_moment_μB": 0, "highest_filled_orbital": {"eV": 0.25, "percent_on_the_guest": 10}, "lowest_empty_orbital": {"eV": 5.28, "percent_on_the_guest": 2}}}}}, "structure": {"host": {"relaxed_in": "r²SCAN", "relaxed_by": "our DFT code", "origin_choice": 2, "cell": {"a": 3.56}, "sites": [["C", "8a", 0.125, 0.125, 0.125]], "starting_structure": "a measured one from the Crystallography Open Database"}, "defect_in_r²SCAN": {"supercell_vectors_Å": [[7.119, -7.119, 0.0], [7.119, 0.0, 7.119], [0.0, -7.119, 7.119]], "the_16_nearest_atoms_from_the_guest_by_charge_Å": {"+1": [["C", -0.55, -1.0, -1.19], ["C", -1.71, 0.32, 0.16], ["C", -0.74, 1.22, 1.01], ["C", 1.27, -0.71, 1.01], ["C", 0.22, -1.8, -0.11], ["C", 1.19, 1.11, -0.91], ["C", 0.27, 0.19, 1.91], ["C", 0.26, 0.11, -1.92], ["C", 0.24, 2.04, 0.02], ["C", 2.1, 0.18, 0.02], ["C", -2.45, -0.71, 0.92], ["C", -0.66, -2.54, 0.87], ["C", -2.45, 1.08, -0.88], ["C", -1.52, -1.6, 1.77], ["C", -0.64, -0.72, 2.7], ["C", -1.6, -1.67, -1.84]], "0": [["C", 0.8, 1.42, -0.54], ["C", -1.42, -0.53, -0.8], ["C", 0.54, -0.8, 1.42], ["C", -0.46, 0.22, -1.69], ["C", -0.21, -1.69, 0.47], ["C", 1.69, 0.46, 0.22], ["C", -1.18, 1.19, 1.19], ["C", -2.15, 0.32, 0.24], ["C", -0.31, 0.25, 2.16], ["C", -0.24, 2.16, 0.31], ["C", 1.47, -1.47, -1.47], ["C", 0.62, -2.42, -0.56], ["C", 2.42, -0.56, -0.61], ["C", 0.56, -0.61, -2.42], ["C", -1.21, -2.42, 1.21], ["C", -1.21, 1.22, -2.43]]}}}, "notes": {"on all the methods": ["Charges from +4 to 0 were calculated, in a supercell of 128 atoms whose images lie 10.1 Å apart. There, at one mean-value k-point, away from Γ, VASP relaxed 87 defect structures with PBEsol, and then, with r²SCAN, the best at each charge that the defect held. A relaxation stops, often at its first step in the second functional, once it is predicted to gain under 4 meV more in the first or 8 meV in the second (16 after its first step), and that gain is counted. One that runs out of steps may have up to 50 meV left. The size correction (after Kumagai and Oba) uses a static permittivity of 5.8. Of the structures in PBEsol, 64 began from random places, at charges of +2, +1 and 0. An earlier best structure at each such charge was also relaxed further in PBEsol, towards a tolerance of 0.2 meV. Where PBEsol left other forms near the best there, the lowest few were relaxed in r²SCAN too. That stage, with its finds carried to nearby charges, lowered the first supercell's own state by 0.06 eV at +2 and 0.52 eV at 0.", "Only its likeliest places and some random ones were calculated, so a lower one may have been missed.", "A guest that takes a host atom's site, and leaves that atom between the others, can count as this defect too, but the search often misses such forms. The values aren't compared with those of the two as separate defects, which may cost less.", "Only the nearest neighbours are listed, so longer bonds may be left out.", "Every value leaves out spin–orbit coupling, which in r²SCAN hardly changes the host's gap.", "The host was relaxed with its symmetry kept. On a coarser k-mesh that both codes took, VASP's gap with the supercell's PAW files differs from our DFT code's in HSE06 by −0.018 eV (−0.3%), and in DD-RSH-CAM by −0.009 eV (−0.2%).", "DD-RSH-CAM's share of exact exchange comes from the electronic permittivity in r²SCAN, and wasn't made self-consistent. Fitted to the screening in the random-phase approximation on r²SCAN's bands, its inverse range is 1.68 Å⁻¹.", "The search can still miss a lower structure. In 91 settled defects of a random sample, twelve further random starting structures at each charge that they held lowered the least energy at some Fermi level by over 0.1 eV in 11, in r²SCAN's first supercell. The median of those falls was 0.4 eV (17% of the gap), and the largest 1.9 eV. Counting unstable charges too, 27 of 424 states fell by over 0.1 eV. This record's search had one more round than was tested there, and how often that still misses a structure wasn't measured.", "At a charge of +2, the search's last stage replaced its earlier state, for a gain of under 0.5 eV. That earlier state could still be the lower in a larger supercell or a hybrid.", "To scale any error here, 0.1 eV is 1.9% of this crystal's gap in HSE06. The tests and other runs of ours that the methods' notes cite mostly used earlier builds of the programs."], "on r²SCAN": ["Aligned by the mean electrostatic potential, HSE06's valence-band top lies 0.60 eV below r²SCAN's, and its conduction-band bottom 0.38 eV above r²SCAN's, whose gap is 4.33 eV with the supercell's settings. Unless it is said below, a deep level stays put while those edges move, so its depth changes by that edge's shift.", "With r²SCAN, VASP also relaxed the states that are stable or nearly so in a larger supercell, of 280 atoms whose images lie 12.8 Å apart, and corrected them likewise. That changed their energies by +0.19 eV at +2, −0.13 eV at +1 and −0.27 eV at 0. The results include those changes, while the structures and the relaxation that follows a capture are the first cell's. Any other charge takes the change of the nearest one that was repeated. Counting from the valence-band top, the first cell alone gave (+2/+1) at 0.19 eV; (+1/0) at 0.90 eV. A still larger cell might move (+1/0) and the formation energy by up to as much again, either way.", "At a charge of +1, with one unpaired electron and 34% of the atoms' spin on one Ni, it has 8 C at 1.65 to 1.94 Å. At a charge of 0, it has 7 C at 1.71 to 2.05 Å.", "At a charge of +1 the defect can capture an electron from the conduction-band bottom, which frees 4.54 eV. The atoms then move, by 3.0 amu^½ Å in mass-weighted distance, and give 0.47 eV to phonons, so the emission peaks at 4.07 eV. By the forces that set off that motion, the phonons' mean energy is 50 meV, and so the Huang–Rhys factor is 9.6. That makes the band 0.36 eV wide at half its height in the cold, and 0.42 eV at 300 K. The two states' parabolas cross 8.7 eV up, which is the classical barrier to capture without light. Any error in HSE06's gap passes into these energies. Stiff modes rule the phonons' mean energy, so the Huang–Rhys factor is a lower bound. This isn't the light of a transition within Ni's own d or f shells, which wasn't calculated. In our tests of an earlier version of this method in GaN, emission peaks were 0.15 to 0.9 eV too low, or 4 to 26% of its gap.", "Where Ni has a partly filled d or f shell, its levels are less sure, since r²SCAN misplaces such a shell. The search stops at a charge of 0, though the defect may have room for more electrons. So a level may be missing, and the formation energy too high where the Fermi level is high.", "These numbers aren't settled, and are only for information. With the Fermi level at the valence-band top, the formation energy came out at 19.14 eV at a charge of +4. In mid-gap the formation energy came out at 14.36 eV.", "With the Fermi level at the valence-band top, the formation energy is 15.52 eV at a charge of +3. By these runs that charge is never stable, and in a larger cell the defect may not keep it.", "The size correction reaches 1.7 eV in the first supercell, so the energy at a charge of +2 is less sure. HSE06 often makes so wide a gap too narrow, by a few tenths of an eV or, in the widest, by over 2 eV, so levels may lie further from one edge or both than is given, and one just inside the true gap may be missed. The edges' error also passes into the formation energies of charged states, and of those with a shallow or localised carrier.", "The chemical potentials rest on energies at 0 K in r²SCAN, by our DFT code, of the elements, the host and any competing phases, each relaxed within its symmetry and searched for lower magnetic states in small cells. Those phases were picked from lists of known and predicted crystals by earlier calculations and learned potentials' estimates, so one may have been missed. Unmeasured cells that seem to be only the host with a little of the guest weren't counted."], "on HSE06": ["Our DFT code then relaxed the perfect cell and eight of the defect's structures in HSE06, on the same lattice. The perfect cell's atoms hardly moved. The valence-band top is the perfect cell's highest level, moved by HSE06's step from its k-point to the true top, and the gap of 5.3 eV is HSE06's by our DFT code.", "At each structure's end our DFT code searched for a lower electronic state, with the net spin free. The atoms were held in that search, so it can miss a state that is lower only once they have moved. At a charge of +4 it found a state 0.16 eV lower, with a net moment of 2.0 μB, which isn't counted, since a carrier is in a band or a wide orbital there, which gains too much by exchange with itself in so small a cell.", "At a charge of +2 the defect was also relaxed from the structure and spin that it has in DD-RSH-CAM, which gave no clearly lower state that it holds tightly. At a charge of +1 the defect was also relaxed from the structure and spin that it has in DD-RSH-CAM, which gave no clearly lower state that it holds tightly.", "With r²SCAN, VASP also relaxed the states that are stable or nearly so in a larger supercell, of 280 atoms whose images lie 12.8 Å apart, and corrected them likewise. That changed their energies by +0.19 eV at +2, −0.13 eV at +1 and −0.27 eV at 0. HSE06 wasn't run in that cell, and its energies at those charges are given the same changes. A still larger cell might move a level by up to as much again, either way. Any other charge takes the change of the nearest one that was repeated.", "As the Fermi level rises through the gap, the defect's charge goes from +1 to 0. (+1/0) lies 0.57 eV above the valence-band top and 4.73 eV below the conduction-band bottom. No negative state was found to be stable in the gap.", "Counting from the valence-band top, the study from r²SCAN's energies, in the same gap, has (+1/0) at 0.76 eV.", "At a charge of +1, with one unpaired electron and 42% of the atoms' spin on one Ni, it has 8 C at 1.64 to 1.96 Å. At a charge of 0, it has 6 C at 1.72 to 1.75 Å.", "The defect's own relaxation in HSE06 gained 0.01 eV at +4, 0.09 eV at +3, 0.03 eV at +2, 0.06 eV at +1 and 0.05 eV at 0.", "At a charge of +1 the defect can capture an electron from the conduction-band bottom, which frees 4.73 eV. The atoms then move, by 3.7 amu^½ Å in mass-weighted distance, and give 0.55 eV to phonons, so the emission peaks at 4.18 eV. By the forces that set off that motion, the phonons' mean energy is 45 meV, and so the Huang–Rhys factor is 12. That makes the band 0.37 eV wide at half its height in the cold, and 0.44 eV at 300 K. The two states' parabolas cross 7.9 eV up, which is the classical barrier to capture without light. Any error in HSE06's gap passes into these energies. Stiff modes rule the phonons' mean energy, so the Huang–Rhys factor is a lower bound. This isn't the light of a transition within Ni's own d or f shells, which wasn't calculated. This hybrid's light, as it's calculated here, wasn't checked against measurement.", "Where Ni has a partly filled d or f shell, its levels are less sure, since its starting structures and spins come from semilocal functionals, and a hybrid too can misplace such a shell. The search stops at a charge of 0, though the defect may have room for more electrons. So a level may be missing where the Fermi level is high.", "HSE06 often makes so wide a gap too narrow, by a few tenths of an eV or, in the widest, by over 2 eV, so levels may lie further from one edge or both than is given, and one just inside the true gap may be missed."], "on DD-RSH-CAM": ["Our DFT code then relaxed the perfect cell and seven of the defect's structures in DD-RSH-CAM, on the same lattice. The perfect cell's atoms hardly moved. The valence-band top is the perfect cell's highest level, moved by DD-RSH-CAM's step from its k-point to the true top, and the gap of 5.6 eV is DD-RSH-CAM's by our DFT code. DD-RSH-CAM's share of exact exchange falls from 100% at short range to 17% at long range, which is the inverse of the crystal's electronic permittivity, and is half way between at 0.3 Å.", "At each structure's end our DFT code searched for a lower electronic state, with the net spin free. The atoms were held in that search, so it can miss a state that is lower only once they have moved. At a charge of +4 it found a state 0.77 eV lower, with a net moment of 2.0 μB, which isn't counted, since a carrier is in a band or a wide orbital there, which gains too much by exchange with itself in so small a cell.", "At a charge of +1 the defect was also relaxed from the structure and spin that it has in HSE06, which gave no clearly lower state that it holds tightly.", "With r²SCAN, VASP also relaxed the states that are stable or nearly so in a larger supercell, of 280 atoms whose images lie 12.8 Å apart, and corrected them likewise. That changed their energies by +0.19 eV at +2, −0.13 eV at +1 and −0.27 eV at 0. DD-RSH-CAM wasn't run in that cell, and its energies at those charges are given the same changes. A still larger cell might move a level by up to as much again, either way. Any other charge takes the change of the nearest one that was repeated.", "No negative state was found to be stable in the gap.", "Counting from the valence-band top, the study from r²SCAN's energies, in HSE06's gap of 5.3 eV, has (+1/0) at 0.76 eV. That puts (+1/0) 4.54 eV below HSE06's conduction-band bottom.", "At a charge of +1, with one unpaired electron and 77% of the atoms' spin on one Ni, it has 10 C at 1.71 to 1.93 Å. At a charge of 0, it has 6 C at 1.73 Å.", "The defect's own relaxation in DD-RSH-CAM gained 0.07 eV at +4, 0.14 eV at +3, 0.40 eV at +2, 0.41 eV at +1 and 0.11 eV at 0.", "Its luminescence isn't settled, since in one parabola the forces would account for under half of the relaxation within the cell (as where a bond forms or breaks, or more rarely where one k-point sets the two states' unlike orientations apart in energy). The atoms then move, by 5.8 amu^½ Å in mass-weighted distance. Any error in DD-RSH-CAM's gap passes into these energies.", "Where Ni has a partly filled d or f shell, its levels are less sure, since its starting structures and spins come from semilocal functionals, and a hybrid too can misplace such a shell. The search stops at a charge of 0, though the defect may have room for more electrons. So a level may be missing where the Fermi level is high."]}, "run_times": ["HSE06 single point, with a search for lower states, in our DFT code, 2 runs (128 to 129 atoms): 9 to 14 s each on one H200.", "HSE06 relaxation, with a search for lower states, in our DFT code, 6 runs (128 to 129 atoms): 9 to 27 s each on one H200.", "HSE06 band edges of the host in our DFT code (2 atoms): 4 s on 16 vCPUs (AMD EPYC).", "HSE06 relaxation, with a search for lower states, in our DFT code, 4 runs (129 atoms): 299 to 2,385 s each on 8 vCPUs (Intel Xeon).", "DD-RSH-CAM single point, with a search for lower states, in our DFT code, 2 runs (128 to 129 atoms): 14 to 24 s each on one H200.", "DD-RSH-CAM relaxation, with a search for lower states, in our DFT code, 6 runs (128 to 129 atoms): 19 to 82 s each on one H200.", "DD-RSH-CAM band edges of the host in our DFT code (2 atoms): 6 s on 16 vCPUs (AMD EPYC).", "DD-RSH-CAM relaxation, with a search for lower states, in our DFT code, 3 runs (129 atoms): 1,032 to 1,914 s each on 8 vCPUs (AMD EPYC, Intel Xeon).", "HSE06 single point of a reference in our DFT code (1 atoms): 65 s on 8 vCPUs (AMD EPYC).", "r²SCAN single point, with a search for lower states, in our DFT code, 3 runs (128 to 129 atoms): 28 to 69 s each on 8 vCPUs (AMD EPYC, Intel Xeon).", "r²SCAN single point of a reference in our DFT code (1 atoms): 4 s on 8 vCPUs (AMD EPYC).", "G₀W₀ of the host in our DFT code (2 atoms): 6 s on 16 vCPUs (AMD EPYC).", "G₀W₀ of a doped supercell in our DFT code (129 atoms): 40 s on 16 vCPUs (AMD EPYC)."]}